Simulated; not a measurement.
{"material": "amorphous SiO₂/largely crystalline HfO₂ with an oxide layer of 50% Ho and 50% Tl", "family": "dipole layers between amorphous silica and largely crystalline hafnia", "design": {"dopant": "Ho", "codopant": "Tl", "share": 50}, "added_cations_1e14_per_cm2": {"Ho": 3.63, "Tl": 3.63}, "method": "Learned potentials made this structure. NEP89 quenched the two films, and PET-MAD relaxed them, and then, with every mass set to 25 u, melted the middle of the stack at 5000 K, held it at 3200 K for 4.5 ps, cooled it to 1400 K in 9 ps and then to 100 K, and relaxed it. r²SCAN in our DFT code at 500 eV (PAW, Γ point, dipole correction) then relaxed it for up to 12 steps, towards 0.12 eV/Å. Atoms tagged 0 stayed where the potentials put them, and those tagged 2 moved as one body. The undoped stacks' and crystalline oxides' values were calculated beforehand in our DFT code, with the same PAW files. A threshold shift is the vacuum step of a blank, which is the same stack with a layer of HfO₂, less this stack's. The learned potential is poor for open 4f shells, so it melted Y in place of Ho, and only the DFT relaxation tells the two apart. There Ho is trivalent, with its 4f electrons held in the core, so their levels are left out of the gap.", "check_against_measurements": "This method missed its check: for six elements, differences between mean shifts were 0.32 V off, where 0.25 was allowed and predicting no change gives 0.44. That supports a large change's direction, and not its size. The other quantities are unchecked. No measured shift was compared for Ho. No measured shift was compared for Tl.", "limits": "There is no silicon channel, gate metal or fixed charge, and the layer was put at the interface by hand. The potentials have no explicit long-range electrostatics. PET-MAD's energies favour large dipoles more than r²SCAN's do, so it probably exaggerates differences between layers. The slab's free faces can set its gap. The melt's height is fixed by an assumed volume for each oxide, which the added thickness mostly repeats.", "note": "This is one small glass. Its step scatters from glass to glass by 0.6 to 1.2 V, depending on the layer, so only the mean of many is a prediction. A state's shares are as our DFT code divides it among the atoms, and another division would give other shares.", "caution": "Some of these results are doubtful; see the notes after them.", "zero_of_the_shifts": "The blank only adds HfO₂ to HfO₂, which should shift nothing, yet its vacuum step lies 0.26 ± 0.05 V from that of the stack with no layer, for an unknown cause. So the zero of these shifts is unsure by about that much, and those from the blank were mostly more negative than the measured ones.", "threshold_shift_of_all_cells_V": {"mean": -0.807, "standard_error": 0.076, "cells": 126, "mean_from_the_stack_with_no_layer": -0.536}, "r2SCAN": {"vacuum_step_hafnia_less_silica_eV": -0.146, "slab_gap_eV": 3.784, "highest_filled_state_shares": {"O": 0.94, "Si": 0.0, "Hf": 0.04, "Ho": 0.0, "Tl": 0.02}, "lowest_empty_state_shares": {"O": 0.48, "Si": 0.07, "Hf": 0.01, "Ho": 0.05, "Tl": 0.39}, "threshold_shift_V": -1.447, "largest_force_left_eV_per_angstrom": 0.085, "dopants": {"Ho": {"effective_coordination_number": 4.69, "oxygen_bond_angstrom": 2.227, "share_of_its_oxygens_on_Si": 0.47, "share_of_its_oxygens_on_Hf": 0.59}, "Tl": {"effective_coordination_number": 3.85, "oxygen_bond_angstrom": 2.701, "share_of_its_oxygens_on_Si": 0.41, "share_of_its_oxygens_on_Hf": 0.65}}, "Si_O_Si_bridges": 42, "oxygens_on_one_Si": 12, "O_O_bonds": 0}, "structure_from_the_learned_potentials": {"cell_angstrom": [10.5, 10.5, 29.0], "elements": "O O O Si O Si O Si O O O Si Si O Si O Si O O Si O O O Si Si O O O Si Si O Si O Si O Si O Si O Si O O Si O Si O O O O Si O O O O O O O O O O Si O Si O Si O O O O O Si O O O O O Hf O Hf Hf Hf Hf O O O O Hf O O Hf O O Hf O O Hf O O Hf O O O Hf O O O O Hf O Hf Hf O O O Hf O Hf O Hf O Hf O O Hf O O O O O O O O O O Hf Hf O Hf O Hf O O Hf O O Ho O Tl O O Tl O O O Ho Tl Ho O Tl Ho", "tags": "0001011001011100000101101101110001101010100110110100101011000011010100011111211122112121222222122211211121212212221112121112222121121121221221121111111111111111", "positions_angstrom": [[5.747, 2.725, 7.5], [1.735, 3.892, 5.531], [0.318, 4.396, 7.678], [6.307, 3.001, 9.036], [6.294, 5.914, 7.36], [2.124, 7.2, 14.667], [2.487, 4.332, 9.093], [0.259, 4.372, 6.051], [9.318, 0.576, 5.27], [9.774, 10.209, 12.049], [5.131, 6.697, 5.264], [9.674, 9.694, 10.561], [0.998, 4.928, 9.052], [0.201, 2.313, 12.006], [8.843, 1.992, 5.93], [10.344, 5.91, 5.647], [7.461, 5.685, 8.462], [9.013, 8.357, 5.91], [1.593, 8.544, 7.634], [6.988, 8.157, 10.243], [6.5, 4.325, 5.309], [5.743, 8.927, 9.519], [2.407, 6.792, 13.089], [5.953, 2.95, 5.911], [1.569, 8.08, 9.181], [6.713, 8.278, 11.809], [3.918, 0.04, 8.497], [0.143, 4.4, 10.304], [10.481, 3.925, 11.867], [4.284, 8.95, 8.821], [9.634, 3.344, 5.44], [9.035, 6.769, 6.112], [1.346, 0.962, 8.302], [3.485, 4.725, 15.444], [8.929, 4.028, 12.247], [6.416, 5.857, 5.731], [0.603, 9.012, 10.124], [2.049, 9.017, 6.151], [6.945, 1.924, 10.041], [10.226, 0.905, 8.333], [7.123, 6.605, 9.771], [4.352, 7.884, 7.603], [3.193, 3.701, 6.26], [1.107, 6.552, 9.198], [6.594, 8.527, 13.405], [0.735, 9.336, 5.294], [3.063, 8.418, 9.78], [7.961, 9.066, 14.114], [9.304, 1.963, 7.499], [3.449, 3.734, 10.253], [8.743, 6.346, 7.684], [9.842, 10.011, 7.606], [4.935, 5.222, 16.142], [4.4, 3.028, 5.346], [8.404, 8.905, 9.97], [3.531, 5.275, 6.74], [5.001, 3.671, 9.77], [2.312, 5.865, 15.61], [7.236, 1.981, 5.595], [2.794, 10.474, 6.259], [9.833, 9.723, 6.006], [7.792, 6.409, 5.156], [2.652, 5.237, 12.736], [2.922, 2.315, 10.8], [3.943, 6.858, 6.367], [1.159, 4.593, 12.758], [7.516, 4.09, 8.779], [9.752, 0.734, 9.856], [2.828, 7.73, 5.553], [3.059, 2.506, 7.382], [2.815, 0.906, 7.611], [3.412, 4.956, 11.345], [7.188, 0.128, 19.068], [6.236, 6.656, 17.903], [6.137, 7.098, 14.008], [5.862, 9.143, 16.504], [0.382, 5.569, 23.413], [9.29, 1.358, 18.366], [0.406, 1.802, 19.608], [3.802, 3.735, 19.815], [2.133, 8.234, 22.309], [7.38, 5.57, 23.413], [4.312, 3.202, 17.999], [3.398, 0.321, 18.635], [7.382, 6.822, 21.83], [5.725, 2.844, 20.164], [9.131, 8.233, 22.312], [2.657, 5.344, 19.345], [7.379, 4.098, 22.026], [5.628, 2.982, 22.315], [0.38, 9.349, 22.026], [9.129, 4.422, 23.841], [7.382, 0.318, 23.419], [7.379, 1.572, 21.838], [7.018, 2.785, 17.559], [0.381, 0.317, 23.42], [5.636, 9.671, 23.841], [2.131, 4.42, 23.843], [6.021, 4.476, 17.926], [2.063, 2.862, 20.264], [7.384, 9.351, 22.022], [5.157, 5.336, 19.683], [7.21, 6.705, 19.7], [3.385, 8.123, 15.086], [5.626, 1.614, 23.792], [4.673, 1.009, 15.812], [2.129, 6.862, 23.781], [9.399, 8.432, 15.58], [5.631, 6.865, 23.783], [3.88, 5.57, 23.411], [3.618, 10.071, 14.817], [3.877, 4.097, 22.023], [9.129, 9.669, 23.844], [9.132, 1.612, 23.792], [9.152, 9.811, 18.448], [8.627, 8.118, 19.62], [3.109, 1.756, 17.064], [2.128, 1.61, 23.794], [6.062, 7.262, 16.04], [5.628, 4.424, 23.837], [1.958, 9.341, 18.231], [8.074, 7.11, 16.049], [2.274, 10.423, 16.351], [2.129, 2.98, 22.318], [0.38, 6.822, 21.828], [3.881, 6.822, 21.828], [2.133, 9.668, 23.839], [8.611, 10.071, 16.478], [9.133, 6.863, 23.785], [0.081, 8.665, 17.393], [2.177, 8.196, 20.106], [0.381, 1.57, 21.836], [7.693, 4.913, 19.048], [5.573, 8.054, 20.127], [9.129, 2.982, 22.317], [3.73, 6.962, 19.65], [3.878, 1.571, 21.836], [5.634, 8.234, 22.309], [9.247, 2.87, 20.25], [3.883, 0.317, 23.419], [3.885, 9.35, 22.025], [0.492, 10.298, 19.38], [7.535, 2.101, 19.389], [0.381, 4.097, 22.026], [2.663, 0.198, 13.252], [5.268, 9.688, 18.563], [1.301, 2.226, 17.849], [10.035, 2.703, 16.236], [2.867, 3.31, 15.817], [5.497, 9.689, 13.78], [5.13, 0.819, 11.596], [3.723, 4.652, 13.816], [3.62, 8.135, 18.013], [0.643, 7.818, 14.779], [8.455, 1.838, 11.84], [6.417, 4.871, 12.642], [6.847, 0.457, 15.273], [7.269, 1.576, 13.515], [0.198, 5.714, 19.442], [1.56, 0.774, 11.6]]}, "structure_after_r2SCAN": {"cell_angstrom": [10.5, 10.5, 29.0], "elements": "O O O Si O Si O Si O O O Si Si O Si O Si O O Si O O O Si Si O O O Si Si O Si O Si O Si O Si O Si O O Si O Si O O O O Si O O O O O O O O O O Si O Si O Si O O O O O Si O O O O O Hf O Hf Hf Hf Hf O O O O Hf O O Hf O O Hf O O Hf O O Hf O O O Hf O O O O Hf O Hf Hf O O O Hf O Hf O Hf O Hf O O Hf O O O O O O O O O O Hf Hf O Hf O Hf O O Hf O O Ho O Tl O O Tl O O O Ho Tl Ho O Tl Ho", "tags": "0001011001011100000101101101110001101010100110110100101011000011010100011111211122112121222222122211211121212212221112121112222121121121221221121111111111111111", "positions_angstrom": [[5.747, 2.725, 7.5], [1.735, 3.892, 5.531], [0.318, 4.396, 7.678], [6.295, 3.002, 9.053], [6.294, 5.914, 7.36], [1.919, 7.064, 14.698], [2.459, 4.31, 9.098], [0.259, 4.372, 6.051], [9.318, 0.576, 5.27], [9.738, 10.199, 12.047], [5.131, 6.697, 5.264], [9.653, 9.679, 10.561], [0.975, 4.915, 9.066], [0.111, 2.258, 11.972], [8.843, 1.992, 5.93], [10.344, 5.91, 5.647], [7.461, 5.685, 8.462], [9.013, 8.357, 5.91], [1.593, 8.544, 7.634], [6.95, 8.14, 10.266], [6.5, 4.325, 5.309], [5.736, 8.918, 9.508], [2.261, 6.714, 13.114], [5.953, 2.95, 5.911], [1.559, 8.069, 9.181], [6.608, 8.234, 11.82], [3.918, 0.04, 8.497], [0.08, 4.372, 10.281], [10.377, 3.861, 11.829], [4.277, 8.951, 8.823], [9.634, 3.344, 5.44], [9.035, 6.769, 6.112], [1.346, 0.962, 8.302], [3.276, 4.558, 15.431], [8.815, 3.934, 12.189], [6.416, 5.857, 5.731], [0.581, 8.997, 10.113], [2.049, 9.017, 6.151], [6.931, 1.926, 10.06], [10.226, 0.905, 8.333], [7.111, 6.596, 9.772], [4.352, 7.884, 7.603], [3.193, 3.701, 6.26], [1.09, 6.541, 9.203], [6.423, 8.409, 13.423], [0.735, 9.336, 5.294], [3.053, 8.407, 9.773], [7.78, 8.939, 14.152], [9.304, 1.963, 7.499], [3.415, 3.711, 10.266], [8.743, 6.346, 7.684], [9.842, 10.011, 7.606], [4.7, 5.063, 16.152], [4.4, 3.028, 5.346], [8.368, 8.889, 10.011], [3.531, 5.275, 6.74], [4.97, 3.665, 9.771], [2.097, 5.691, 15.582], [7.236, 1.981, 5.595], [2.794, 10.474, 6.259], [9.833, 9.723, 6.006], [7.792, 6.409, 5.156], [2.536, 5.171, 12.73], [2.869, 2.302, 10.817], [3.943, 6.858, 6.367], [1.045, 4.529, 12.725], [7.516, 4.09, 8.779], [9.725, 0.708, 9.841], [2.828, 7.73, 5.553], [3.059, 2.506, 7.382], [2.815, 0.906, 7.611], [3.345, 4.938, 11.355], [6.817, -0.001, 19.096], [5.938, 6.542, 17.931], [5.951, 6.971, 13.986], [5.618, 8.947, 16.482], [-0.04, 5.503, 23.487], [8.902, 1.252, 18.441], [0.018, 1.72, 19.688], [3.383, 3.687, 19.886], [1.711, 8.167, 22.382], [6.959, 5.504, 23.487], [3.896, 3.145, 18.074], [3.103, 0.199, 18.668], [6.96, 6.756, 21.903], [5.325, 2.798, 20.217], [8.709, 8.167, 22.385], [2.229, 5.292, 19.454], [6.958, 4.032, 22.099], [5.206, 2.916, 22.389], [-0.042, 9.282, 22.099], [8.708, 4.356, 23.914], [6.961, 0.251, 23.493], [6.957, 1.505, 21.911], [6.647, 2.691, 17.68], [-0.041, 0.25, 23.493], [5.214, 9.604, 23.914], [1.709, 4.354, 23.916], [5.664, 4.37, 18.049], [1.652, 2.788, 20.325], [6.962, 9.284, 22.096], [4.746, 5.292, 19.733], [6.815, 6.631, 19.791], [3.167, 7.99, 15.145], [5.204, 1.548, 23.865], [4.479, 0.816, 15.953], [1.707, 6.796, 23.854], [9.183, 8.285, 15.648], [5.209, 6.799, 23.857], [3.458, 5.503, 23.485], [3.402, 9.944, 14.907], [3.456, 4.03, 22.097], [8.707, 9.602, 23.917], [8.711, 1.546, 23.865], [8.801, 9.709, 18.51], [8.246, 8.038, 19.686], [2.798, 1.645, 17.118], [1.706, 1.544, 23.868], [5.846, 7.067, 16.044], [5.206, 4.358, 23.911], [1.625, 9.259, 18.331], [7.862, 6.95, 16.074], [1.998, 10.324, 16.348], [1.707, 2.913, 22.392], [-0.041, 6.755, 21.902], [3.459, 6.756, 21.902], [1.712, 9.601, 23.912], [8.326, 9.94, 16.515], [8.712, 6.797, 23.859], [-0.227, 8.566, 17.457], [1.783, 8.155, 20.163], [-0.041, 1.503, 21.91], [7.289, 4.823, 19.221], [5.176, 7.992, 20.163], [8.707, 2.915, 22.391], [3.327, 6.9, 19.74], [3.456, 1.504, 21.91], [5.212, 8.167, 22.383], [8.844, 2.768, 20.316], [3.461, 0.251, 23.492], [3.464, 9.283, 22.098], [0.126, 10.226, 19.437], [7.127, 1.972, 19.498], [-0.041, 4.03, 22.1], [2.565, 0.179, 13.309], [4.943, 9.53, 18.498], [0.965, 2.063, 17.88], [9.655, 2.307, 16.289], [2.674, 3.124, 15.764], [5.312, 9.56, 13.812], [5.083, 0.808, 11.808], [3.571, 4.527, 13.81], [3.25, 8.03, 18.07], [0.432, 7.675, 14.82], [8.368, 1.761, 11.854], [6.277, 4.723, 12.706], [6.616, 0.286, 15.284], [7.09, 1.403, 13.468], [-0.224, 5.638, 19.536], [1.522, 0.768, 11.64]]}, "notes_on_the_results": {"known_limit": "Where our DFT code holds a lanthanide's 4f shell in the core, it uses pslibrary's PAW files with an added f projector. That projector was set by agreement with VASP, so a repeat in VASP isn't wholly independent. "}, "run_times": ["melt and quench of 2 cells with the learned potential PET-MAD, 64 runs (160 atoms): 2,707 to 10,926 s each on 4 vCPUs (AMD EPYC, Intel Xeon).", "r²SCAN relaxation in our DFT code, 126 runs (160 atoms): 123 to 1,698 s each on 16 vCPUs (AMD EPYC, Intel Xeon).", "HSE06 single point in our DFT code, 4 runs (160 atoms): 469 to 783 s each on 16 vCPUs (AMD EPYC, Intel Xeon)."]}